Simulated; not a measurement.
{"formula": "K2HgTiS4", "space_group": "I-4", "property": "spin–orbit splittings at the band edges", "method": {"name": "r²SCAN with spin–orbit coupling", "program": "dft", "known_error": "In our tests on 11 semiconductors with no atom heavier than tellurium, r²SCAN's split-off energies were typically 5% under the measured ones (in Carrier and Wei, arXiv:cond-mat/0403409), while its gaps are usually too narrow, and its spin splittings have had only one test against measurement (Sakano et al., arXiv:1205.3005)."}, "notes": ["The bands, and so the gap, were made self-consistent with spin–orbit coupling, with no atom moved.", "Coordinates of k are in the reciprocal axes of the conventional cell.", "The remaining notes are on the crystal's structure and ground state.", "The gap in r²SCAN+rVV10 is typically 20 to 30% too narrow, by our tests."], "structure": {"cell": {"a": 7.235, "c": 8.283}, "sites": [["K", "2a", 0, 0, 0], ["K", "2c", 0, 0.5, 0.25], ["Hg", "2b", 0, 0, 0.5], ["Ti", "2d", 0, 0.5, 0.75], ["S", "8g", 0.1637, 0.2835, 0.6125]], "relaxed_in": "r²SCAN+rVV10", "starting_structure": "a calculated one from the Alexandria database"}, "values": {"r²SCAN_gap_without_the_coupling_eV": 1.35, "r²SCAN_gap_with_the_coupling_eV": 1.33, "valence_top_at": "near k = (0.83, 0.17, 0)", "conduction_bottom_at": "zone-boundary point k = (0, 0, 1)", "valence_spin_splitting_meV": 26, "conduction_spin_splitting_meV": 0, "conduction_spin_splitting_coefficient_α_eV_Å": "under 0.05"}, "ground_state": {"method": "r²SCAN+rVV10", "program": "dft", "energy_above_hull_meV_per_atom": 70, "magnetic_order": "none"}, "notes_on_the_results": {"notes": ["Without the coupling, neither edge is a threefold level that lies clear of the other bands, so no split-off energy is given.", "Spins at the valence edge: the band's two branches lie 26 meV apart. The edge is a valley away from the k-points at which time reversal makes them meet, so it has no linear coefficient. Of such points the band comes nearest to the edge at the zone-boundary point k = (0, 0, 1), 74 meV lower, near which its branches part by 2αk, with α of 0.07 eV Å across [0 0 1] and next to nothing along it.", "Spins at the conduction edge: the band's two branches lie within 1 meV of each other. Near the zone-boundary point k = (0, 0, 1) they have no splitting that is linear in k, or one with a coefficient under 0.05 eV Å. The fit gives about 0.020, which is too small to be resolved here."]}, "run_times": {"this_property": ["r²SCAN single point, 2 runs (8 atoms): 8 s (4×4×4 k-mesh) and 18 s (192 k-points) on 4 vCPUs (Intel Xeon).", "r²SCAN single point with band energies, 4 runs (8 atoms, 4×4×4 k-mesh): from 14 s (bands at 17 k-points) to 15 s (bands at 15 k-points) on 4 vCPUs (Intel Xeon), summing to 58 s.", "r²SCAN+SOC single point with band energies (8 atoms, 4×4×4 k-mesh, with a search for the band edges over many further k-points): 37 s on 16 vCPUs (Intel Xeon).", "Together these used 15 vCPU-minutes."]}}